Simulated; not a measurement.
{"material": "Pm-3m NdCd(100) on C2/m CuAl(001)", "family": "joints between two conductors", "design": {"substrate": "CuAl", "film": "NdCd", "fit": 1}, "method": "One abrupt interface between two stoichiometric slabs in vacuum, at 0 K, with the film strained to the substrate. Indices are on the axes of each space group's standard setting. Each crystal was relaxed beforehand in r²SCAN+rVV10 in VASP. The learned potential PET-MAD ranked its faces and endings, and with D3 chose the arrangement, and but for magnetic metals and some other magnets set the film's thinning and inner displacements and each slab's far face, which DFT holds as they are. r²SCAN+rVV10 in our DFT code (PAW, 480 eV, dipole correction) relaxed up to 6 Å on each side of the interface, and the same atoms of each slab alone, for up to three pairs of endings. The values are those of the pair with the highest work of separation less the cost of its two cuts, which is the potential's less what the bare slabs gain in DFT.", "check_against_measurements": {"summary": "The works were compared with published values for 30 pairs. The 6 pairs of solid elements, whose values rest on estimated surface energies, were 0.27 J/m² off (root mean square), but the 24 of a metal on a carbide, nitride or boride, mostly measured as liquid drops and then raised by 28% (the median by which the solid metals' calculated surface energies exceed their liquids' measured surface tensions), were 1.3 J/m² too high on average, and their differences hardly beat predicting none (1.15 against 1.26 J/m²). The work functions of 41 faces, nearly all of elements, were 0.31 eV off, and 0.11 eV too low on average. Works between other compounds, and the distance, are unchecked. About a fifth of the library was added after this comparison: most of its magnets, ordered alloys and semimetals, every crystal of over 24 atoms, and those with Pr, Nd or a noble gas.", "properties": {"work of separation": {"bar": "missed, with an error in a change of 1.18 J/m², against a bar of 0.45 and 1.44 for predicting no change", "least_change_taken_as_resolved": "1.45 J/m²"}, "contact potential": {"bar": "missed, with an error in a change of 0.41 eV, against a bar of 0.30 and 0.82 for predicting no change", "least_change_taken_as_resolved": "0.45 eV"}}}, "warnings": ["The 4f electrons of Nd are held in the core, as for a trivalent atom, by pslibrary's PAW files with an added f projector that was set by agreement with VASP.", "Nothing tests how far the two crystals would react in time, or whether this interface could be grown. Other faces, endings or oxygen contents can give very different values."], "substrate": {"formula": "CuAl", "space_group": "C2/m", "lattice_lengths_A": [11.932, 4.062, 6.834], "face": "(001)", "cells_in_the_ending": 1, "outer_planes_before_relaxing": "Cu₂, Al₂ at 1.4 Å, Al at 1.7 Å, Cu₂ at 3.0 Å", "on_the_relaxed_bare_face": "each element's outermost atom lies at a depth of 0.0 Å for Cu and 1.1 Å for Al", "bare_work_function_eV": 4.47}, "film": {"formula": "NdCd", "space_group": "Pm-3m", "lattice_lengths_A": [3.823, 3.823, 3.823], "face": "(100)", "cells_in_the_ending": 1, "outer_planes_before_relaxing": "Nd, Cd at 1.9 Å", "on_the_relaxed_bare_face": "each element's outermost atom lies at a depth of 0.0 Å for Nd and 1.7 Å for Cd", "note": "The lattice lengths are the unstrained crystal's, and the bare levels the strained film's.", "bare_work_function_eV": 2.92}, "fit": "5 cells of NdCd(100) on 3 of CuAl(001), with [02-1] along [1-30], in 72.7 Å² and 130 atoms; the film is strained by +0.8% and −1.3% in the plane and +0.5% along its normal", "values": {"work_of_separation_J_per_m2": 2.97, "shortest_distance_across_A": 2.75, "contact_potential_eV": -1.55}, "standard_errors": {}, "definitions": {"work_of_separation_J_per_m2": "The energy to part the interface into two relaxed slabs, with the film still strained.", "shortest_distance_across_A": "The shortest distance between an atom of the substrate and one of the film.", "contact_potential_eV": "The film's work function less the substrate's, on the bare faces that join."}, "search": ["the learned potential PET-MAD, with D3's dispersion, relaxed 48 placings of 6 pairs of endings, and has a work of separation of 3.08 J/m² for this one", "CuAl ends, before relaxing and in one cell of its face, in Cu₂, Al₂ at 1.4 Å, Al at 1.7 Å, Cu₂ at 3.0 Å", "NdCd ends, before relaxing and in one cell of its face, in Nd, Cd at 1.9 Å", "the potential has no spin, and was given La in place of Nd"], "other_endings": ["in the same DFT with CuAl ending in Cu₂, CuAl₂ at 1.3 Å, Cu₂ at 2.7 Å, which ranks 0.29 J/m² behind: contact potential −1.89 eV and work of separation 2.80 J/m², with a bare work function of 4.81 eV for CuAl and Nd–Cu nearest across (its joined cell's furthest atom, of Nd, moved 0.74 Å)", "in the same DFT with NdCd ending in Cd, Nd at 1.9 Å, which ranks 0.76 J/m² behind: contact potential −0.43 eV and work of separation 2.29 J/m², with a bare work function of 4.04 eV for NdCd and Cd–Cu nearest across (its joined cell's furthest atom, of Cd, moved 0.76 Å)"], "bonding": "shortest distance across 2.75 Å (Nd–Cu, the film's atom first); contacts within 1.17 times their covalent radii and 0.7 Å of both atoms' shortest: Nd–Cu 22.0 per nm² at 2.75–3.45 Å, Cd–Cu 2.8 per nm² at 2.86–2.92 Å, Nd–Al 15.1 per nm² at 3.17–3.48 Å", "structure": {"cell_A": [[6.093, 5.966, 0.0], [-6.093, 5.966, 0.0], [0.0, 0.0, 44.8]], "symbols": "Al Cu Al Cu Cu Al Al Al Cu Cu Al Cu Al Cu Cu Al Al Al Cu Cu Al Cu Al Cu Cu Al Al Al Cu Cu Al Cu Al Cu Cu Al Al Al Cu Cu Al Cu Al Cu Cu Al Al Al Cu Cu Al Cu Al Cu Cu Al Al Al Cu Cu Al Cu Al Cu Cu Al Al Al Cu Cu Al Cu Al Cu Cu Al Al Al Cu Cu Al Cu Al Cu Cu Al Al Al Cu Cu Cd Nd Cd Nd Cd Nd Cd Nd Cd Nd Cd Nd Cd Nd Cd Nd Cd Nd Cd Nd Cd Nd Cd Nd Cd Nd Cd Nd Cd Nd Cd Nd Cd Nd Cd Nd Cd Nd Cd Nd", "substrate_atoms": 90, "positions_from_the_learned_potential_A": [[-0.01, 7.65, 6.91], [2.02, 6.26, 6.92], [-4.07, 4.88, 7.06], [2.03, 8.46, 8.07], [-0.0, 10.0, 8.11], [2.03, 6.15, 9.41], [-0.0, 8.17, 9.65], [-4.07, 4.18, 9.9], [-0.0, 6.29, 11.11], [2.03, 7.9, 11.15], [-0.0, 11.54, 12.4], [-4.06, 4.13, 12.43], [0.0, 8.65, 12.45], [0.0, 6.32, 13.71], [2.03, 7.95, 13.77], [-4.06, 4.07, 15.02], [2.03, 6.08, 15.23], [-0.0, 8.09, 15.45], [-0.0, 10.17, 16.69], [-4.06, 5.84, 16.76], [2.04, 9.44, 17.98], [-0.01, 8.02, 18.01], [2.03, 6.6, 18.06], [-0.01, 10.2, 19.24], [-4.07, 5.84, 19.34], [-0.05, 8.03, 20.58], [1.96, 9.91, 20.81], [2.05, 6.11, 20.99], [2.16, 8.19, 22.41], [-0.07, 9.64, 22.49], [-4.07, 7.65, 6.91], [-2.04, 6.26, 6.92], [4.06, 4.88, 7.06], [-2.04, 8.46, 8.07], [2.03, 4.04, 8.11], [-2.03, 6.15, 9.41], [2.03, 2.21, 9.65], [4.06, 4.18, 9.9], [-4.06, 6.29, 11.11], [-2.03, 7.9, 11.15], [2.03, 5.57, 12.4], [4.06, 4.13, 12.43], [2.03, 2.68, 12.45], [-4.06, 6.32, 13.71], [-2.03, 7.95, 13.77], [4.06, 4.07, 15.02], [-2.03, 6.08, 15.23], [2.03, 2.12, 15.45], [2.03, 4.2, 16.69], [4.06, 5.84, 16.76], [-2.04, 9.45, 18.01], [2.03, 2.06, 18.03], [-2.03, 6.58, 18.07], [2.03, 4.26, 19.32], [4.06, 5.86, 19.34], [2.03, 2.01, 20.59], [4.07, 4.07, 20.92], [-2.04, 6.02, 20.94], [-2.09, 8.05, 22.17], [2.0, 3.89, 22.25], [4.06, 7.65, 6.91], [-0.01, 0.29, 6.92], [-0.01, 4.88, 7.06], [-0.0, 2.49, 8.07], [-2.04, 4.04, 8.11], [-0.0, 0.19, 9.41], [-2.03, 2.21, 9.65], [-0.0, 4.18, 9.9], [4.06, 6.29, 11.11], [-0.0, 1.93, 11.15], [-2.03, 5.57, 12.4], [-0.0, 4.13, 12.43], [-2.03, 2.68, 12.45], [4.06, 6.32, 13.71], [-0.0, 1.99, 13.77], [-0.0, 4.07, 15.02], [-0.0, 0.11, 15.23], [-2.03, 2.12, 15.45], [-2.03, 4.2, 16.69], [-0.0, 5.84, 16.76], [0.01, 3.5, 18.02], [-2.02, 2.05, 18.02], [0.0, 0.64, 18.07], [-2.03, 4.22, 19.3], [0.01, 5.88, 19.36], [-1.94, 1.99, 20.61], [0.01, 4.06, 20.92], [0.01, 11.9, 20.99], [0.12, 2.04, 22.22], [-2.04, 3.85, 22.14], [-1.95, 6.09, 37.89], [-3.17, 8.48, 35.97], [-1.95, 6.1, 33.93], [-3.18, 8.49, 31.9], [-1.96, 6.1, 29.98], [-3.19, 8.58, 27.96], [-1.95, 6.08, 26.13], [-3.04, 8.84, 24.72], [1.7, 4.9, 37.89], [0.48, 7.28, 35.97], [1.7, 4.91, 33.93], [0.48, 7.29, 31.9], [1.7, 4.91, 29.98], [0.39, 7.46, 27.94], [1.54, 5.25, 26.08], [0.06, 6.46, 23.46], [2.92, 8.48, 37.89], [-4.39, 4.9, 35.97], [2.92, 8.49, 33.93], [-4.39, 4.91, 31.9], [2.92, 8.49, 29.98], [-4.3, 4.73, 27.94], [2.35, 8.31, 25.42], [-4.09, 5.71, 23.48], [0.48, 1.32, 37.89], [-0.74, 3.7, 35.97], [0.49, 1.33, 33.93], [-0.74, 3.71, 31.9], [0.48, 1.33, 29.98], [-0.73, 3.6, 27.95], [0.62, 1.01, 26.11], [-0.79, 3.37, 24.61], [-0.73, 9.67, 37.89], [4.14, 6.09, 35.97], [-0.73, 9.68, 33.93], [4.14, 6.1, 31.9], [-0.74, 9.68, 29.98], [4.13, 6.09, 27.74], [-0.16, 9.89, 25.48], [4.1, 6.11, 23.51]], "relaxed_positions_A": [[-0.01, 7.65, 6.91], [2.02, 6.26, 6.92], [-4.07, 4.88, 7.06], [2.03, 8.46, 8.07], [-0.0, 10.0, 8.11], [2.03, 6.15, 9.41], [-0.0, 8.17, 9.65], [-4.07, 4.18, 9.9], [-0.0, 6.29, 11.11], [2.03, 7.9, 11.15], [0.0, 11.54, 12.4], [-4.06, 4.13, 12.43], [0.0, 8.65, 12.45], [0.0, 6.32, 13.71], [2.03, 7.95, 13.77], [-4.06, 4.07, 15.02], [2.03, 6.08, 15.23], [0.0, 8.09, 15.45], [0.0, 10.17, 16.69], [-4.06, 5.84, 16.76], [2.03, 9.48, 18.04], [-0.01, 8.03, 18.03], [2.03, 6.58, 18.09], [-0.01, 10.22, 19.27], [-4.08, 5.87, 19.38], [-0.06, 8.06, 20.67], [1.95, 9.94, 20.89], [2.03, 6.12, 21.08], [2.15, 8.2, 22.49], [-0.1, 9.67, 22.62], [-4.07, 7.65, 6.91], [-2.04, 6.26, 6.92], [4.06, 4.88, 7.06], [-2.04, 8.46, 8.07], [2.03, 4.04, 8.11], [-2.03, 6.15, 9.41], [2.03, 2.21, 9.65], [4.06, 4.18, 9.9], [-4.06, 6.29, 11.11], [-2.03, 7.9, 11.15], [2.03, 5.57, 12.4], [4.06, 4.13, 12.43], [2.03, 2.68, 12.45], [-4.06, 6.32, 13.71], [-2.03, 7.95, 13.77], [4.06, 4.07, 15.02], [-2.03, 6.08, 15.23], [2.03, 2.12, 15.45], [2.03, 4.2, 16.69], [4.06, 5.84, 16.76], [-2.05, 9.49, 18.06], [2.03, 2.06, 18.04], [-2.04, 6.56, 18.08], [2.03, 4.28, 19.35], [4.06, 5.89, 19.4], [2.02, 2.03, 20.66], [4.06, 4.1, 20.99], [-2.07, 6.01, 21.02], [-2.12, 8.06, 22.2], [1.98, 3.92, 22.34], [4.06, 7.65, 6.91], [-0.01, 0.29, 6.92], [-0.01, 4.88, 7.06], [-0.0, 2.49, 8.07], [-2.04, 4.04, 8.11], [-0.0, 0.19, 9.41], [-2.03, 2.21, 9.65], [-0.0, 4.18, 9.9], [4.06, 6.29, 11.11], [-0.0, 1.93, 11.15], [-2.03, 5.57, 12.4], [0.0, 4.13, 12.43], [-2.03, 2.68, 12.45], [4.06, 6.32, 13.71], [0.0, 1.99, 13.77], [0.0, 4.07, 15.02], [0.0, 0.11, 15.23], [-2.03, 2.12, 15.45], [-2.03, 4.2, 16.69], [0.0, 5.84, 16.76], [0.01, 3.54, 18.05], [-2.02, 2.06, 18.04], [-0.0, 0.62, 18.08], [-2.02, 4.22, 19.34], [0.0, 5.92, 19.42], [-1.94, 2.0, 20.71], [0.0, 4.09, 20.98], [0.03, 11.89, 21.1], [0.14, 2.05, 22.3], [-2.05, 3.86, 22.23], [-1.91, 6.09, 37.71], [-3.13, 8.47, 35.79], [-1.91, 6.1, 33.76], [-3.13, 8.48, 31.73], [-1.91, 6.09, 29.81], [-3.15, 8.56, 27.98], [-1.93, 6.07, 26.18], [-3.03, 8.79, 24.69], [1.75, 4.89, 37.71], [0.53, 7.28, 35.79], [1.75, 4.9, 33.76], [0.52, 7.29, 31.73], [1.74, 4.9, 29.81], [0.46, 7.41, 27.9], [1.58, 5.2, 26.02], [-0.01, 6.49, 23.5], [2.97, 8.47, 37.71], [-4.35, 4.89, 35.79], [2.97, 8.48, 33.76], [-4.35, 4.9, 31.73], [2.96, 8.48, 29.81], [-4.27, 4.76, 27.92], [2.28, 8.33, 25.35], [-4.04, 5.65, 23.59], [0.53, 1.31, 37.71], [-0.69, 3.7, 35.79], [0.53, 1.32, 33.76], [-0.69, 3.71, 31.73], [0.52, 1.32, 29.81], [-0.66, 3.64, 27.98], [0.63, 1.06, 26.13], [-0.79, 3.37, 24.64], [-0.69, 9.66, 37.71], [4.18, 6.09, 35.79], [-0.69, 9.67, 33.76], [4.18, 6.09, 31.73], [-0.69, 9.67, 29.81], [4.15, 6.11, 27.69], [-0.19, 9.92, 25.53], [4.09, 6.13, 23.57]], "largest_force_eV_per_A": 0.047}, "run_times": ["structure search with the learned potential PET-MAD and D3 (130 atoms): 268 s on 16 vCPUs (AMD EPYC).", "r²SCAN+rVV10 relaxation of a slab in our DFT code, 5 runs (90 to 130 atoms): 96 to 403 s each on 16 vCPUs (AMD EPYC).", "r²SCAN+rVV10 single point of a slab in our DFT code, 5 runs (90 to 130 atoms): 118 to 447 s each on 16 vCPUs (AMD EPYC).", "r²SCAN+rVV10 relaxation of a slab in our DFT code, 2 runs (40 atoms): 221 to 304 s each on 16 vCPUs (AMD EPYC).", "r²SCAN+rVV10 single point of a slab in our DFT code, 2 runs (40 atoms): 131 to 158 s each on 16 vCPUs (AMD EPYC)."]}